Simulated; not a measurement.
{"formula": "RbLiHfS3", "space_group": "Cmcm", "property": "point defect", "of": {"defect": "Nb on Hf's site"}, "method": {"name": "r²SCAN supercell at one k-point, searched from several starting structures in PBEsol, corrected for its size, and set against HSE06's band edges", "program": "VASP 6.6.1, with our DFT code for the band edges and the permittivity, and pydefect 0.10.1 for the correction"}, "notes": ["Charges from +1 to −3 were calculated, in a supercell of 60 atoms whose images lie 10.0 Å apart. There, at one mean-value k-point, away from Γ, VASP relaxed 21 defect structures with PBEsol, and then, with r²SCAN, the best at each charge that the defect held. A relaxation stops, often at its first step in the second functional, once it is predicted to gain under 4 meV more in the first or 8 meV in the second, and that gain is counted. One that runs out of steps may have up to 50 meV left. The size correction (after Kumagai and Oba) uses a static permittivity of 7 to 42 by axis.", "The remaining notes are on the crystal's structure and ground state.", "The gap in r²SCAN is typically 20 to 30% too narrow, by our tests."], "caution": "Some of these results are doubtful; see the notes after them.", "structure": {"cell": {"a": 3.789, "b": 14.504, "c": 9.967}, "sites": [["Rb", "4c", 0, 0.2624, 0.25], ["Li", "4c", 0, 0.5432, 0.25], ["Hf", "4a", 0, 0, 0], ["S", "4c", 0, 0.9517, 0.25], ["S", "8f", 0, 0.3837, 0.5433]], "relaxed_in": "r²SCAN", "starting_structure": "a calculated one, made by putting other elements into a structure from the Materials Project or the Crystallography Open Database and relaxing it with the learned potential PET-OMat"}, "values": {"host_band_gap_eV": 2.51, "stable_charges": [1, 0, -1, -2], "transition_levels": [{"charges": "+1/0", "above_valence_band_eV": 1.43, "below_conduction_band_eV": 1.08}, {"charges": "0/-1", "above_valence_band_eV": 1.86, "below_conduction_band_eV": 0.65}, {"charges": "-1/-2", "above_valence_band_eV": 2.46, "below_conduction_band_eV": 0.05}], "formation_energy_with_fermi_level_at_valence_band_top_eV": {"+1": -0.18, "0": 1.25, "-1": 3.1, "-2": 5.57, "-3": 9.03}, "formation_energy_with_fermi_level_in_mid_gap_eV": 1.07, "growth_for_these_energies": {"favours_the_defect": "most", "chemical_potentials_from_elements_at_0_K_eV": {"Nb": -2.06, "Hf": -3.56}, "in_equilibrium_with": ["the phases into which the crystal would decompose, in its place", "solid Li₂HfS₃ from Alexandria", "solid Rb₂HfS₃ from Alexandria", "solid LiNbS₂ from the Materials Project", "solid Rb₃NbS₄ from the Materials Project"]}, "unpaired_electrons": {"+1": 0, "0": 1, "-1": 2, "-2": 3}, "capture_of_a_carrier": {"charge_before": 0, "captures": "hole", "zero_phonon_line_eV": 1.43, "relaxation_energy_eV": 0.57, "mean_phonon_energy_meV": 34, "huang_rhys_factor": 16.7, "classical_barrier_to_nonradiative_capture_eV": 0.33, "emission_peak_if_radiative_eV": 0.87, "emission_width_at_300_K_eV": 0.43}}, "ground_state": {"method": "r²SCAN", "program": "our DFT code", "energy_above_hull_meV_per_atom": 6, "magnetic_order": "none"}, "notes_on_the_results": {"notes": ["Aligned by the mean electrostatic potential, HSE06's valence-band top lies 0.34 eV below r²SCAN's, and its conduction-band bottom 0.21 eV above r²SCAN's, whose gap is 1.96 eV with the supercell's settings. These values leave out spin–orbit coupling, which narrows the ground state's gap by 0.02 eV. Unless it is said below, a deep level stays put while those edges move, so its depth changes by that edge's shift.", "At a charge of +1, it has 6 S at 2.34 to 2.80 Å, where Hf had 6 S at 2.58 Å. At a charge of 0, with one unpaired electron and 85% of the atoms' spin on one Nb, it has 6 S at 2.38 to 2.76 Å, where Hf had 6 S at 2.58 Å. At a charge of −1, with two unpaired electrons and 85% of the atoms' spin on one Nb, it has 6 S at 2.61 Å and 4 Li at 3.17 Å, where Hf had 6 S at 2.58 Å and 4 Li at 3.19 Å. At a charge of −2, with three unpaired electrons and 83% of the atoms' spin on one Nb, it has 6 S at 2.66 Å and 4 Li at 3.16 Å, where Hf had 6 S at 2.58 Å and 4 Li at 3.19 Å.", "These energies put the crystal 6 meV per atom above its competing phases of other formulas, which is within the functional's error, so it is taken as level with them, which narrows the chemical potentials' range or fixes them.", "At a charge of 0 the defect can capture a hole from the valence-band top, which frees 1.43 eV. The atoms then move, by 2.4 amu^½ Å in mass-weighted distance, and give 0.57 eV to phonons, so the emission peaks at 0.87 eV. Of that relaxation, 0.25 eV is the correction for the cell's size, mostly for the ions' polarisation beyond it. The motion and its forces are only those within the cell. By the forces that set off that motion, the phonons' mean energy is 34 meV, and so the Huang–Rhys factor is 17. That makes the band 0.33 eV wide at half its height in the cold, and 0.43 eV at 300 K. The two states' parabolas cross 0.33 eV up, which is the classical barrier to capture without light. Any error in HSE06's gap passes into these energies. Stiff modes rule the phonons' mean energy, so the Huang–Rhys factor is a lower bound. This isn't the light of a transition within Nb's own d or f shells, which wasn't calculated. In our tests in GaN, this method's emission peaks were 0.15 to 0.9 eV too low.", "Where Nb has a partly filled d or f shell, its levels are less sure, since r²SCAN misplaces such a shell. That near the conduction-band bottom, and at so high a charge, (−1/−2) may not lie in the gap at all, given the error of the correction for the cell's size.", "With the Fermi level less than 0.18 eV above the valence-band top its energy is below zero, so it would form until it had pushed the Fermi level back.", "At a charge of −3, where it isn't stable, the last carriers may be the band's own, which only so small a cell holds near the defect. The level (−1/−2) lies inside r²SCAN's own conduction band, and would leave the gap if it moved with that edge to HSE06's. Each charge's spin was chosen at a k-point that splits degenerate levels, and in PBEsol unless another came close there, so a higher one may be the true one. Only the nearest neighbours are listed, so longer bonds may be left out. HSE06 often makes so wide a gap too narrow, by a few tenths of an eV or, in the widest, by over 2 eV, so levels may lie further from one edge or both than is given, and one just inside the true gap may be missed. The edges' error also passes into the formation energies of charged states, and of those with a shallow or localised carrier.", "Another form of this crystal is 2 meV per atom lower, so this one may be unstable to a distortion that this supercell can't hold."], "on_the_method": {"known_error": "Twenty donors' levels were 0.15 eV from measured ones on average, but the seven deeper than 0.1 eV were 0.4 off and the worst 1.4; formation energies were 0.5 eV off for Schottky and Frenkel pairs, nearly all in halides, and a like calculation of neutral oxygen vacancies was 0.8 eV off."}}, "run_times": {"this_property": ["Our DFT code, r²SCAN single point (12 atoms, 48 k-points): 9 s on 4 vCPUs (AMD EPYC).", "Our DFT code, HSE06 single point with band energies (12 atoms, 48 k-points, bands at 3 k-points): 77 s on 16 vCPUs (AMD EPYC).", "Our DFT code, r²SCAN single point with band energies (12 atoms, 80 k-points, bands at 4 k-points): 11 s on 4 vCPUs (AMD EPYC).", "Our DFT code, r²SCAN DFPT Γ-point phonons, permittivity and Born charges with their ground state (12 atoms, 81 k-points, 375-point k-mesh for the density and further k-points of its own for the field's response): 87 s on 16 vCPUs (AMD EPYC).", "pydefect, finite-size charge corrections, 23 runs: 2 s each on 4 vCPUs (Intel Xeon), summing to 46 s.", "Its runs, timed or not, include those on the perfect crystal, and any on an element, but not those behind its hull of competing phases."]}}